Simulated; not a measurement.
{"formula": "TlIn4Cl5", "space_group": "I4/m", "property": "effective masses", "method": {"name": "r²SCAN+rVV10 without spin–orbit coupling or phonons, as the bare bands' conductivity masses, averaged over each edge's carriers at 300 K", "program": "The DFT code and BoltzTraP2 26.3.1", "known_error": "In our tests against HSE06 with spin–orbit coupling, r²SCAN's mean masses were 8% off for the electrons of 12 semiconductors and 13% off for the holes of nine, which were mostly too light."}, "notes": ["A carrier's mass is the harmonic mean over directions.", "The distance to the next band is the least at one k-point, among the states within 0.1 eV of the edge.", "Spin–orbit coupling on its heavy atoms can change the masses markedly.", "Coordinates of k are in the reciprocal axes of the conventional cell.", "The remaining notes are on the crystal's structure and ground state.", "Without spin–orbit coupling, the gap in r²SCAN+rVV10 of a halide of Tl or Pb is typically about 10% too narrow."], "structure": {"cell": {"a": 10.01, "c": 6.322}, "sites": [["Tl", "2a", 0, 0, 0], ["In", "8h", 0.2012, 0.399, 0], ["Cl", "2b", 0, 0, 0.5], ["Cl", "8h", 0.0931, 0.6923, 0]], "relaxed_in": "r²SCAN+rVV10", "starting_structure": "a calculated one from the Alexandria database"}, "values": {"electron_mass_mₑ": 0.32, "electron_density_of_states_mass_mₑ": 0.81, "effective_density_of_conduction_states_at_300_K_per_cm3": 1.8e+19, "conduction_bottom_at": "zone-boundary point k = (0.5, 0, 0.5)", "distance_to_the_next_conduction_band_eV": 0.81, "hole_mass_mₑ": 0.39, "hole_masses_by_direction_mₑ": {"in the ab plane": 0.41, "along c": 0.36}, "hole_density_of_states_mass_mₑ": 0.97, "effective_density_of_valence_states_at_300_K_per_cm3": 2.4e+19, "valence_top_at": "zone-boundary point k = (0.5, 0, 0.5)", "distance_to_the_next_valence_band_eV": 0.54}, "ground_state": {"method": "r²SCAN+rVV10", "program": "dft", "energy_above_hull_meV_per_atom": 92, "magnetic_order": "none"}, "run_times": {"this_property": ["r²SCAN+rVV10 single point with band energies (10 atoms, 32 k-points, bands at 28 k-points): 5 s on 4 vCPUs (AMD EPYC).", "r²SCAN+rVV10 single point with band energies, 5 runs (10 atoms, 32 k-points): from 6 s (bands at 113 k-points) to 25 s (bands at 320 k-points) on 16 vCPUs, summing to 67 s.", "BoltzTraP2, band interpolation and Boltzmann transport (10 atoms, 3 bands, 645 irreducible k-points): 12 s on 4 vCPUs (AMD EPYC).", "Together these used 19 vCPU-minutes."]}}